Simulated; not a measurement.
{"molecule": "CHF=CH", "what": "The cross section and rate for the ionisation of 2-fluorovinyl radical by electrons, with its polarisability, in the gas", "formula": "C2H2F", "smiles": "[CH]=CF", "about": "Each species is calculated as one molecule in vacuum, in its lowest form found. Molecules are chosen to fill series, and some have never been made.", "series": ["The ions of fluorovinyl radicals, in the gas"], "method": {"structure": "The lowest form found of the neutral, a doublet, from starts that the learned potential OrbMol-v2 proposed. It was relaxed in ωB97X-D3(BJ), in PySCF.", "cross_section": "The binary-encounter-Bethe (BEB) model of Kim and Rudd (Phys. Rev. A 50, 3954), a formula with no fitted constant, on the binding and kinetic energies of Hartree–Fock orbitals from PySCF 2.15.1. Those are in def2-TZVP. The level with the largest share (96%) of the orbital that ωB97X-D3(BJ)'s ion lacks is moved to ωB97M-V's vertical ionisation energy, as is any that lies above that, and the others keep Hartree–Fock's energies, which are often too deep. The rates depend strongly on those levels, so they're rougher than the peak. It's the total over all the ions that a collision gives, but leaves out excitation followed by autoionisation. Orbitals of like energies are listed together.", "on_G₀W₀'s_levels": "The same sum, on ωB97X-D3(BJ)'s orbitals in that basis, with their binding energies from PySCF's G₀W₀ (density-fitted, by analytic continuation), and with no level moved. Each estimates a band of the photoelectron spectrum, without spin–orbit coupling, though beyond about 20 eV a real band often breaks up into satellites. Levels that DFT puts deeper than 40 eV only keep DFT's energies, and are marked so. A level's make-up is Löwdin's, in the free atoms' orbitals. Each spin has levels of its own, which only roughly stand for the ion's multiplets.", "dipole_and_polarisability": "ωB97M-V without its VV10 term, in PySCF, with all electrons in x2c-TZVPPall and diffuse functions. The polarisability is the electronic part alone, from the dipole in small static fields."}, "checks_against_measurements": ["On 13 measured peak cross sections of main-group molecules (etchants, CO2 and halides of Si, Ga, Ge and Sn), BEB on Hartree–Fock's levels is off by a mean of 1.54 Å² (20.6%), and it misses the limits that were set beforehand (20% in values, 50% in their differences, and 85% of those with the right sign). Its mean signed error is -9.8%, and its largest is 3.71 Å². Its differences between related molecules are 38% off, and 10 of the 11 that are clearly not zero have the right sign. On those 13, BEB on G₀W₀'s levels is off by 22.7%, and misses the limits too. On 7 more (alcohols, oxides of nitrogen and C2H2), which are too few to judge, the two are off by 12.5% and 20.6%, or 16.1% and 19.5% with a rough value for SiMe4.", "The rates, and the cross sections away from the peak, aren't checked.", "On 240 measured photoelectron bands up to 20 eV, of 50 small closed-shell molecules with no metal (matched in order), G₀W₀ is off by a mean of 0.24 eV (1.6%) and at most 1.0 eV, which passes the limit of 3% that was set beforehand. On 58 measured first bands of closed shells, many with heavy atoms, G₀W₀ is off by a mean of 0.15 eV (1.3%) and at most 0.5 eV, which passes the limit of 3% that was set beforehand. Radicals' aren't checked.", "On 16 measured polarisabilities (of hydrides, halides, three metallocenes and OsO4), ωB97M-V is off by a mean of 0.31 Å³ (3.6%), which passes the limit of 6% that was set beforehand, as do its trends. It had no case like this one, so this counts as unchecked."], "vertical_ionisation_energy_eV": {"ωB97M-V": 10.55, "PBE0-D3(BJ)": 10.58, "r²SCAN-D4": 10.52, "B2GP-PLYP-D3(BJ)": 10.63, "CCSD(T)": 10.81}, "Hartree–Fock_orbitals_[binding_eV,kinetic_eV,electrons]": [[10.9, 39.9, 1, "moved to the ionisation energy"], [11.5, 34.6, 1], [12.2, 39.4, 1], [15.8, 60.3, 2], [18.4, 78.5, 1], [18.7, 47.5, 1], [19.0, 77.5, 1], [19.2, 51.1, 1], [19.3, 66.4, 1], [20.0, 61.2, 1], [21.8, 50.9, 1], [22.7, 54.9, 1], [28.0, 52.0, 1], [29.1, 48.9, 1], [44.0, 100.6, 2], [307.2, 435.9, 4], [715.8, 1013.4, 2]], "BEB_cross_section_Å²": {"12 eV": 0.0959, "15 eV": 0.489, "20 eV": 1.22, "30 eV": 2.76, "50 eV": 4.32, "70 eV": 4.84, "100 eV": 4.95, "200 eV": 4.21, "500 eV": 2.62, "1000 eV": 1.63}, "its_peak": {"eV": 91, "Å²": 4.96}, "BEB_rate_coefficient_for_Maxwellian_electrons_m³_per_s": {"kT = 2 eV": {"value": 7.1e-17, "with_the_methods'_highest_and_lowest_ionisation_energies": [6.5e-17, 7.1e-17]}, "kT = 3 eV": {"value": 6.4e-16, "with_the_methods'_highest_and_lowest_ionisation_energies": [6.1e-16, 6.5e-16]}, "kT = 5 eV": {"value": 4.7e-15, "with_the_methods'_highest_and_lowest_ionisation_energies": [4.5e-15, 4.7e-15]}, "kT = 10 eV": {"value": 2.8e-14, "with_the_methods'_highest_and_lowest_ionisation_energies": [2.7e-14, 2.8e-14]}}, "on_G₀W₀'s_levels": {"G₀W₀_levels_[binding_eV,kinetic_eV,electrons,make-up]": [[10.8, 41.8, 2, "80% C 2p"], [11.1, 42.3, 1, "80% C 2p"], [14.4, 72.5, 2, "65% F 2p"], [16.5, 73.5, 2, "79% F 2p, 20% C 2p"], [17.3, 45.7, 1, "43% C 2p, 26% F 2p"], [17.7, 46.0, 1, "48% C 2p, 24% F 2p"], [18.0, 62.5, 1, "52% F 2p, 30% C 2p"], [18.3, 60.8, 1, "50% F 2p, 32% C 2p"], [20.2, 49.5, 1, "29% C 2p, 24% F 2p"], [20.7, 51.5, 1, "26% F 2p, 25% C 2p"], [24.8, 52.5, 1, "58% C 2s"], [25.4, 51.3, 1, "61% C 2s"], [38.1, 100.2, 2, "78% F 2s"], [281.3, 435.5, 4, "99% C 1s", "DFT's"], [674.1, 1012.8, 2, "100% F 1s", "DFT's"]], "BEB_cross_section_Å²": {"12 eV": 0.153, "15 eV": 0.59, "20 eV": 1.51, "30 eV": 3.26, "50 eV": 4.94, "70 eV": 5.48, "100 eV": 5.55, "200 eV": 4.69, "500 eV": 2.9, "1000 eV": 1.79}, "its_peak": {"eV": 88, "Å²": 5.58}, "BEB_rate_coefficient_for_Maxwellian_electrons_m³_per_s": {"kT = 2 eV": 8.9e-17, "kT = 3 eV": 8e-16, "kT = 5 eV": 5.7e-15, "kT = 10 eV": 3.3e-14}, "agreement": "Its first level, at 10.71 eV, is 1% above ωB97M-V's vertical ionisation energy. Its peak is 12% above that on Hartree–Fock's levels, and its rate at kT = 3 eV is 24% above theirs."}, "in_ωB97M-V": {"dipole_moment_D": 0.98, "mean_polarisability_Å³": 4.03}, "atoms_in_ωB97X-D3(BJ)_Å": "C 0.000 0.000 0.000; C -1.272 0.273 -0.001; F -1.753 1.539 0.101; H 0.976 0.451 0.060; H -2.072 -0.456 -0.081", "run_times": ["ωB97X-D3(BJ) relaxations of a neutral species, with its vibrations, and its single points in four functionals and with spin–orbit coupling, and its ions at that structure, its Hartree–Fock orbitals and its dipole in small fields, in PySCF (5 atoms): 614 s on 4 vCPUs (Intel Xeon).", "ωB97X-D3(BJ) single points of a neutral and its cation, with the neutral's Hartree–Fock orbitals and G0W0 levels, in PySCF (5 atoms): 12 s on 4 vCPUs (AMD EPYC)."]}